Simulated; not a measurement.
{"material": "amorphous Zn₇₅Si₁₄Ga₁₁ oxide", "family": "amorphous oxide semiconductors", "design": {"base": "Zn", "second": "Ga", "second_percent": 11, "third": "Si", "third_percent": 14, "fourth": null, "fourth_percent": 0}, "nominal_atomic_percent": {"Ga": 5.01, "O": 54.44, "Si": 6.38, "Zn": 34.17}, "method": "The learned potential PET-MAD-S 1.6 cooled 6 melts of about 101 atoms (starting temperature 2300 to 2700 K) at 51 to 59 K/ps, with its pressure corrected to DFT's, to 45% of their starting temperature, and then to 300 K in a few ps. r²SCAN+rVV10 then relaxed each glass's atoms and volume at 0 K. Springs kept the hot anions from pairing. So fast a quench leaves more disorder than a real glass has, and the composition may really crystallise or unmix. VASP then calculated the cells in r²SCAN+rVV10 at one k-point, without spin. A cell counts as relaxed if no force is over 0.15 eV/Å. A learned potential proposes how the ions follow a strain or a field, and directions in which it slides are pinned. That can leave one cell's modulus a fifth too high. The moduli are Voigt's averages, an upper bound. Neighbours are counted within 1.32 times the cation's usual distance to its three nearest anions, and their means are over the cations. The mean bond length averages each kind of bond's median. The formation energy is from the elements' crystals and molecules, whose runs had their own cutoff and k-meshes, with no correction. The electrons' responses are plain r²SCAN's. ε∞ is from our DFT code, by perturbation theory on a 3×3×3 mesh, with the cells as VASP had relaxed them. The ions' part of κ is VASP's, with Born charges from a finite field at one k-point. The spectrum is VASP's, of independent electrons on a 3×3×3 mesh, with the empty bands raised by HSE06's shift. Tauc's line is fitted where α is 30,000 to 200,000 per cm, and no gap is given where it ends well below the cells' lowest transitions. The index is at 633 nm, from our DFT code's ε∞, with that spectrum's dispersion.", "check_against_measurements": {"summary": "Against measurements on dense films and bulk glasses of oxides and oxynitrides, this method's mean error, and its root-mean-square error in a change, were: density 1% low and 5% (45 cases); Young's modulus 18% low and 21% (29 cases); index 1% high and 3% (34 cases); dielectric constant κ 3% low and 37% (76 cases); Tauc gap 13% low and 23% (31 cases, and 1 with no value). Over amorphous materials of all sorts, they were 1% high and 2% for 50 bond lengths, and 1% high and 13% for 53 coordination numbers. No formation energy or thermal conductivity was compared. Those cases had ε∞ from VASP's finite field at one k-point, so the index and κ with our DFT code's ε∞ haven't been compared with measurements.", "properties": {"density": {"bar": "met", "least_change_taken_as_resolved": "12%"}, "Young's modulus": {"bar": "missed, with an error in a change of 21% (23% among films), against a bar of 11% and 64% for predicting no change", "least_change_taken_as_resolved": "26%"}, "refractive index": {"bar": "missed, with an error in a change of 4.1% among films, against a bar of 3.5% and 19% for predicting no change", "least_change_taken_as_resolved": "7%"}, "dielectric constant κ": {"bar": "missed, with an error in a change of 37% (45% among films), against a bar of 15% and 90% for predicting no change", "least_change_taken_as_resolved": "57%"}, "mean bond length": {"bar": "missed, with an error in a change of 2.7% among films, against a bar of 2% and 22% for predicting no change", "least_change_taken_as_resolved": "4%"}, "mean coordination number": {"bar": "missed, with an error in a change of 13% (15% among films), against a bar of 10% and 69% for predicting no change", "least_change_taken_as_resolved": "17%"}}}, "density_g_per_cm3": {"mean": 4.988, "standard_error": 0.055, "cells": 6}, "youngs_modulus_gpa": {"mean": 92.037, "standard_error": 3.829, "cells": 6}, "refractive_index": {"mean": 1.938, "standard_error": 0.007, "cells": 4}, "static_dielectric_constant": {"mean": 11.284, "standard_error": 0.473, "cells": 4}, "mean_coordination": {"mean": 4.181, "standard_error": 0.028, "cells": 6}, "mean_bond_length_angstrom": {"mean": 1.927, "standard_error": 0.002, "cells": 6}, "formation_energy_ev_per_atom": {"mean": -1.888, "standard_error": 0.006, "cells": 6}, "reuss_lower_bound_on_youngs_modulus_gpa": 87.557, "neighbours": {"Ga": {"O": {"number": 4.133, "median_distance_angstrom": 1.865}}, "O": {"Ga": {"number": 0.376, "median_distance_angstrom": 1.865}, "Si": {"number": 0.473, "median_distance_angstrom": 1.635}, "Zn": {"number": 2.648, "median_distance_angstrom": 1.988}}, "Si": {"O": {"number": 4.0, "median_distance_angstrom": 1.635}}, "Zn": {"O": {"number": 4.222, "median_distance_angstrom": 1.988}}}, "notes_on_the_results": {"remarks": ["HSE06's highest filled and lowest empty levels at Γ, which may be a defect's, lie 3.03, 3.14, 2.96, 3.02 eV apart in the cells. It puts the six levels on each side of the gap 1.32 eV further apart, on average, than r²SCAN does.", "No Tauc gap is given, since the fitted line ends below the cells' lowest transitions.", "The cells' own indices are 1.934, 1.928, 1.958, 1.931, and those cells' mean density is 5.008 g/cm³."]}, "run_times": ["r²SCAN response to a field in our DFT code, 4 runs (99 to 103 atoms): 24 to 29 s each on one H100."]}